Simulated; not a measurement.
{"formula": "RbAgPS3", "space_group": "C2/m", "property": "electric field gradients and quadrupole couplings", "method": {"name": "r²SCAN+rVV10", "program": "dft", "known_error": "In our tests on 74 crystals, 83 quadrupole couplings of various elements lay typically 10% from the measured ones, and within 25% four times in five, though small ones can be far off."}, "notes": ["The gradients are for atoms at rest. Vzz is the tensor's principal value of largest size. A coupling is the size of eQVzz/h, for the isotope's tabulated quadrupole moment Q (Stone, IAEA, INDC(NDS)-0833, 2021). A site's number counts its element's sites in the structure's order.", "The remaining notes are on the crystal's structure and ground state.", "r²SCAN+rVV10 puts Cu's and Ag's filled d levels too high, so such a compound's gap is typically 0.6 to 1.1 eV too narrow, and can close."], "structure": {"cell": {"a": 11.937, "b": 6.913, "c": 7.965, "beta": 114.81}, "sites": [["Rb", "4i", 0.1978, 0, 0.7246], ["Ag", "4g", 0, 0.2347, 0], ["P", "4i", 0.4772, 0, 0.3464], ["S", "4i", 0.2953, 0, 0.1974], ["S", "8j", 0.0662, 0.2535, 0.3238]], "relaxed_in": "r²SCAN+rVV10", "starting_structure": "a calculated one from the Open Quantum Materials Database"}, "values": {"sites": {"Rb": {"Vzz_1e21_V_per_m2": -1.48, "asymmetry": 0.73, "Vzz_axis": "along b (towards a neighbouring S)", "isotope": "87Rb", "quadrupole_coupling_size_MHz": 4.76, "highest_NQR_line_MHz": 2.58}, "Ag": {"Vzz_1e21_V_per_m2": -22.1, "asymmetry": 0.16}, "P": {"Vzz_1e21_V_per_m2": -1.4, "asymmetry": 0.48}, "S1": {"Vzz_1e21_V_per_m2": 19.4, "asymmetry": 0.16, "isotope": "33S", "quadrupole_coupling_size_MHz": 32.6, "highest_NQR_line_MHz": 16.3}, "S2": {"Vzz_1e21_V_per_m2": 17.4, "asymmetry": 0.71, "isotope": "33S", "quadrupole_coupling_size_MHz": 29.2, "highest_NQR_line_MHz": 15.8}}}, "ground_state": {"method": "r²SCAN+rVV10", "program": "dft", "energy_above_hull_meV_per_atom": 0, "magnetic_order": "none"}, "run_times": {"this_property": ["r²SCAN+rVV10 single point with electric field gradients (12 atoms, 144 k-points): 8 s on 16 vCPUs (AMD EPYC)."]}}